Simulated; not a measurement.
{"formula": "Hg7P6Br4", "space_group": "P2_1/c", "property": "Bader charges", "method": {"name": "r²SCAN, with Bader's analysis of the density", "program": "our DFT code", "known_error": "In our tests on over 100 crystals, our DFT code's and VASP's mean charges of an element differed by 0.01 e in the median, and by about 0.3 e at most, in perchlorates, where our DFT code's match a calculation with all the electrons."}, "notes": ["Sites are numbered by element in the order of the structure's list, and are given only where an element's atoms differ by 0.05 e or more.", "A Bader charge is not an oxidation state: in a salt it's usually smaller, and in an alloy it also counts how the atoms share the space.", "Our own script averages the atoms' charges, and gives any maximum of the density on a bond between two like atoms of a non-metal or metalloid to those atoms.", "The values leave out spin–orbit coupling.", "The remaining notes are on the crystal's structure and ground state.", "The gap in r²SCAN is typically 20 to 30% too narrow, by our tests."], "values": {"mean_charges_e": {"Hg": 0.39, "P": -0.06, "Br": -0.6}, "charges_of_unlike_sites_e": {"Hg1": 0.4, "Hg2": 0.37, "Hg3": 0.36, "Hg4": 0.43}, "mean_basin_volumes_Å3": {"Hg": 25.9, "P": 20.4, "Br": 34.1}}, "structure": {"cell": {"a": 8.384, "b": 8.199, "c": 14.389, "beta": 117.02}, "sites": [["Hg", "2a", 0, 0, 0], ["Hg", "4e", 0.0237, 0.1109, 0.2931], ["Hg", "4e", 0.2969, 0.6422, 0.0088], ["Hg", "4e", 0.4963, 0.5579, 0.3265], ["P", "4e", 0.258, 0.739, 0.7593], ["P", "4e", 0.2669, 0.6442, 0.6198], ["P", "4e", 0.314, 0.5211, 0.8577], ["Br", "4e", 0.1908, 0.1333, 0.6157], ["Br", "4e", 0.2715, 0.0975, 0.9176]], "relaxed_in": "r²SCAN", "starting_structure": "a calculated one from the Materials Cloud three-dimensional crystals database, as copied in the data set Massive Atomic Diversity"}, "ground_state": {"method": "r²SCAN", "program": "our DFT code", "energy_above_hull_meV_per_atom": 0, "magnetic_order": "none"}, "run_times": {"this_property": ["Our DFT code, r²SCAN single point with Bader charges (34 atoms, 48 k-points): 24 s on 16 vCPUs (AMD EPYC)."]}}